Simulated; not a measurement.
{"material": "monolayer BiOCl on NiSi₂(110)", "family": "contacts to monolayer semiconductors", "design": {"channel": "BiOCl", "contact": "NiSi2", "face": "(110)"}, "system": "monolayer BiOCl on NiSi₂(110)", "channel": "BiOCl", "contact": "NiSi₂", "contact_structure": "fluorite", "contact_face": "(110)", "method": "One unstrained sheet on a slab of the contact, relaxed in r²SCAN+rVV10 by our DFT code, with 0.1 eV of Gaussian smearing, from a structure that the learned potential PET-MAD had chosen and relaxed. The Fermi level and the electrostatic potential are from r²SCAN+rVV10 single points in our DFT code. The work of separation is from r²SCAN+rVV10 single points on the whole and its two parts, in our DFT code. The free sheet's HSE06 band edges, from our DFT code, with spin–orbit shifts from HSE06 runs with and without the coupling in our DFT code, are placed by the electrostatic potential at the sheet's innermost atoms. The values are the cells' weighted mean. The check against measurements used spin–orbit shifts from r²SCAN+rVV10 in VASP, and wasn't repeated with the shifts that are used here.", "check_against_measurements": {"summary": "Against published spectra of 18 monolayers on clean conductors (such as those of Bruix et al.), hole barriers were 0.20 eV off (root mean square, and 0.64 at worst), and the change from one channel to another 0.13 eV off, while three monolayer transistors' electron barriers (Xing et al. and Liu et al.) were 0.16 to 0.63 eV under the calculated ones. The change from one contact to another is much less sure: in those spectra it was 0.23 eV off, no better than predicting no change (0.20), and in devices, mostly of thicker flakes that were calculated as one sheet, it was 0.34 eV off against 0.42, a gain that rests on one laboratory's series, with only 5 of 14 large calculated changes measured at half their size or more. One more measured contact gave no result, as its relaxation didn't settle. A later comparison, with one spectrum each of MoSSe, WSSe, PtTe₂, phosphorene, arsenene and PbI₂ (such as that of Sakano et al.), was worse: their hole barriers were 0.38 eV off (0.73 for phosphorene), and a change of channel 0.41 eV, against 0.73 for predicting none. Beyond those, only the dichalcogenides of Mo and W, PtSe₂, InSe and GaSe were compared. The other properties, the metallic compounds and most of the other contacts weren't.", "properties": {"electron barrier": {"bar": "missed, with an error of 0.23 eV in a change of contact in spectra, against 0.20 for predicting no change, though it met the bar in devices and, over all the spectra, for a change of channel", "least_change_taken_as_resolved": "0.45 eV"}, "hole barrier": {"bar": "missed, with an error of 0.23 eV in a change of contact in spectra, against 0.20 for predicting no change, though it met the bar in devices and, over all the spectra, for a change of channel", "least_change_taken_as_resolved": "0.45 eV"}}, "failed": {"a barrier's change between two contacts, against spectra": "an error in a change of 0.23 eV, against a bar of 0.40 and 0.20 for predicting no change, though it beat that against devices"}}, "limits": "This is an ideal, clean and static contact to an undoped sheet, unlike a metal that is evaporated straight onto one. The free sheet's edges are moved rigidly, which leaves out the contact's screening of the gap and the mixing of their states. Barriers read from transistors can be far lower. Only pure Fe, Co and Ni have spin, and no charge density wave is looked for, though a contact's free top layer can relax into one. The sheet can shift one thin slab's work function by up to about 0.3 eV.", "caution": "Some of these results are doubtful; see the notes after them.", "definitions": "The electron barrier is the sheet's conduction edge less the Fermi level, and the hole barrier the Fermi level less its valence edge. The spacing is between the two facing planes of atoms. The work of separation parts the two without letting either relax.", "free_sheet": {"structure": "matlockite type", "lattice_A": [3.851, 3.851], "ionisation_energy_eV": 8.152, "electron_affinity_eV": 4.731}, "values": {"electron_barrier_eV": -0.183, "hole_barrier_eV": 3.605, "work_function_of_slab_underside_eV": 4.853, "vacuum_level_change_on_adding_sheet_eV": -0.277, "rigid_work_of_separation_J_per_m2": 0.265, "spacing_between_outer_planes_A": 3.354}, "cells": [{"contact_thickness": "5 planes", "contact_strains": [0.0133, -0.0447], "area_A2": 59.34, "weight": 0.5, "values": {"electron_barrier_eV": -0.115, "hole_barrier_eV": 3.536, "work_function_of_slab_underside_eV": 4.952, "vacuum_level_change_on_adding_sheet_eV": -0.305, "rigid_work_of_separation_J_per_m2": 0.26, "spacing_between_outer_planes_A": 3.381}, "largest_force_eV_per_A": 0.002, "structure_from_learned_potential": {"cell_A": [[3.851, 3.851, 0.0], [-7.703, 7.703, 0.0], [0.0, 0.0, 30.497]], "symbols": ["Bi", "Cl", "Bi", "O", "O", "Cl", "Bi", "Cl", "Bi", "O", "O", "Cl", "Bi", "Cl", "Bi", "O", "O", "Cl", "Bi", "Cl", "Bi", "O", "O", "Cl", "Si", "Si", "Si", "Si", "Si", "Si", "Ni", "Ni", "Ni", "Si", "Si", "Si", "Si", "Si", "Si", "Ni", "Ni", "Ni", "Si", "Si", "Si", "Si", "Si", "Si", "Ni", "Ni", "Ni", "Si", "Si", "Si", "Si", "Si", "Si", "Ni", "Ni", "Ni", "Si", "Si", "Si", "Si", "Si", "Si", "Ni", "Ni", "Ni"], "positions_A": [[-1.148, 7.436, 22.102], [0.78, 9.363, 23.496], [0.781, 9.355, 19.572], [-1.148, 9.362, 20.819], [0.781, 7.439, 20.83], [-1.128, 7.428, 18.134], [-1.146, 11.286, 22.099], [0.78, 13.209, 23.495], [0.778, 13.21, 19.57], [-1.146, 13.207, 20.821], [0.778, 11.287, 20.822], [-1.169, 11.282, 18.066], [2.706, 3.58, 22.101], [4.633, 5.504, 23.494], [4.625, 5.507, 19.573], [2.708, 5.507, 20.833], [4.632, 3.579, 20.82], [2.702, 3.593, 18.14], [2.707, 7.434, 22.106], [4.632, 9.359, 23.496], [4.628, 9.359, 19.578], [2.706, 9.362, 20.831], [4.631, 7.433, 20.831], [2.716, 7.44, 18.152], [-0.095, -0.093, 14.772], [-2.657, 2.478, 14.778], [-5.223, 5.039, 14.77], [-3.11, 7.147, 14.761], [2.016, 2.02, 14.761], [-0.552, 4.582, 14.78], [-0.319, 2.241, 14.64], [-2.89, 4.815, 14.636], [-5.459, 7.378, 14.668], [-4.493, 8.345, 12.838], [0.642, 3.21, 12.838], [-1.926, 5.777, 12.838], [0.0, 7.703, 12.838], [-2.568, 10.271, 12.838], [2.568, 5.135, 12.838], [2.889, 2.889, 12.694], [0.321, 5.456, 12.694], [-2.247, 8.024, 12.694], [-1.284, 8.987, 10.869], [3.852, 3.852, 10.869], [1.284, 6.419, 10.869], [-0.642, 4.493, 10.869], [-3.21, 7.061, 10.869], [1.926, 1.926, 10.869], [-5.456, 7.382, 10.875], [-0.321, 2.247, 10.875], [-2.889, 4.814, 10.875], [-1.926, 5.777, 8.934], [-4.493, 8.345, 8.934], [0.642, 3.21, 8.934], [2.568, 5.135, 8.934], [0.0, 7.703, 8.934], [-2.568, 10.271, 8.934], [-2.247, 8.024, 9.025], [2.889, 2.889, 9.025], [0.321, 5.456, 9.025], [1.284, 6.419, 7.0], [-1.284, 8.987, 7.0], [3.852, 3.852, 7.0], [1.926, 1.926, 7.0], [-0.642, 4.493, 7.0], [-3.21, 7.061, 7.0], [-2.889, 4.814, 7.133], [-5.456, 7.382, 7.133], [-0.321, 2.247, 7.133]]}, "structure_after_dft": {"cell_A": [[3.851, 3.851, 0.0], [-7.703, 7.703, 0.0], [0.0, 0.0, 30.497]], "symbols": ["Bi", "Cl", "Bi", "O", "O", "Cl", "Bi", "Cl", "Bi", "O", "O", "Cl", "Bi", "Cl", "Bi", "O", "O", "Cl", "Bi", "Cl", "Bi", "O", "O", "Cl", "Si", "Si", "Si", "Si", "Si", "Si", "Ni", "Ni", "Ni", "Si", "Si", "Si", "Si", "Si", "Si", "Ni", "Ni", "Ni", "Si", "Si", "Si", "Si", "Si", "Si", "Ni", "Ni", "Ni", "Si", "Si", "Si", "Si", "Si", "Si", "Ni", "Ni", "Ni", "Si", "Si", "Si", "Si", "Si", "Si", "Ni", "Ni", "Ni"], "positions_A": [[-1.168, 7.428, 22.02], [0.755, 9.357, 23.409], [0.762, 9.351, 19.49], [-1.169, 9.355, 20.75], [0.76, 7.43, 20.761], [-1.155, 7.413, 18.126], [-1.166, 11.279, 22.022], [0.76, 13.202, 23.408], [0.76, 13.206, 19.489], [-1.165, 13.203, 20.755], [0.756, 11.279, 20.75], [-1.183, 11.279, 18.079], [2.685, 3.575, 22.024], [4.614, 5.499, 23.412], [4.608, 5.504, 19.496], [2.686, 5.504, 20.766], [4.612, 3.574, 20.755], [2.673, 3.591, 18.145], [2.685, 7.428, 22.029], [4.609, 9.355, 23.413], [4.611, 9.354, 19.495], [2.682, 9.352, 20.76], [4.609, 7.428, 20.766], [2.686, 7.417, 18.131], [-0.099, -0.099, 14.764], [-2.667, 2.47, 14.781], [-5.234, 5.035, 14.769], [-3.104, 7.156, 14.77], [2.024, 2.029, 14.769], [-0.546, 4.593, 14.772], [-0.319, 2.244, 14.674], [-2.891, 4.816, 14.673], [-5.456, 7.382, 14.685], [-4.493, 8.345, 12.845], [0.642, 3.21, 12.845], [-1.926, 5.777, 12.845], [0.0, 7.703, 12.845], [-2.568, 10.271, 12.845], [2.568, 5.135, 12.845], [2.889, 2.889, 12.738], [0.321, 5.456, 12.738], [-2.247, 8.024, 12.738], [-1.284, 8.987, 10.898], [3.852, 3.852, 10.898], [1.284, 6.419, 10.898], [-0.642, 4.493, 10.898], [-3.21, 7.061, 10.898], [1.926, 1.926, 10.898], [-5.456, 7.382, 10.904], [-0.321, 2.247, 10.904], [-2.889, 4.814, 10.904], [-1.926, 5.777, 8.969], [-4.493, 8.345, 8.969], [0.642, 3.21, 8.969], [2.568, 5.135, 8.969], [0.0, 7.703, 8.969], [-2.568, 10.271, 8.969], [-2.247, 8.024, 9.05], [2.889, 2.889, 9.05], [0.321, 5.456, 9.05], [1.284, 6.419, 7.069], [-1.284, 8.987, 7.069], [3.852, 3.852, 7.069], [1.926, 1.926, 7.069], [-0.642, 4.493, 7.069], [-3.21, 7.061, 7.069], [-2.889, 4.814, 7.166], [-5.456, 7.382, 7.166], [-0.321, 2.247, 7.166]]}}, {"contact_thickness": "6 planes", "contact_strains": [0.0133, -0.0447], "area_A2": 59.34, "weight": 0.5, "values": {"electron_barrier_eV": -0.252, "hole_barrier_eV": 3.674, "work_function_of_slab_underside_eV": 4.753, "vacuum_level_change_on_adding_sheet_eV": -0.249, "rigid_work_of_separation_J_per_m2": 0.27, "spacing_between_outer_planes_A": 3.328}, "largest_force_eV_per_A": 0.011, "structure_from_learned_potential": {"cell_A": [[3.851, 3.851, 0.0], [-7.703, 7.703, 0.0], [0.0, 0.0, 32.363]], "symbols": ["Bi", "Cl", "Bi", "O", "O", "Cl", "Bi", "Cl", "Bi", "O", "O", "Cl", "Bi", "Cl", "Bi", "O", "O", "Cl", "Bi", "Cl", "Bi", "O", "O", "Cl", "Si", "Si", "Si", "Si", "Si", "Si", "Ni", "Ni", "Ni", "Si", "Si", "Si", "Si", "Si", "Si", "Ni", "Ni", "Ni", "Si", "Si", "Si", "Si", "Si", "Si", "Ni", "Ni", "Ni", "Si", "Si", "Si", "Si", "Si", "Si", "Ni", "Ni", "Ni", "Si", "Si", "Si", "Si", "Si", "Si", "Ni", "Ni", "Ni", "Si", "Si", "Si", "Si", "Si", "Si", "Ni", "Ni", "Ni"], "positions_A": [[-7.759, 13.99, 23.963], [-5.829, 15.913, 25.359], [-5.844, 15.923, 21.436], [-7.757, 15.92, 22.699], [-5.833, 13.988, 22.676], [-7.771, 14.007, 20.006], [-7.761, 17.846, 23.975], [-5.834, 19.771, 25.363], [-5.838, 19.769, 21.444], [-7.762, 19.77, 22.696], [-5.835, 17.844, 22.698], [-7.751, 17.85, 20.02], [-3.914, 10.144, 23.962], [-1.988, 12.072, 25.359], [-1.981, 12.06, 21.435], [-3.914, 12.069, 22.675], [-1.982, 10.146, 22.697], [-3.893, 10.127, 20.002], [-3.909, 13.993, 23.956], [-1.984, 15.917, 25.354], [-1.986, 15.918, 21.426], [-3.908, 15.915, 22.678], [-1.988, 13.994, 22.677], [-3.93, 13.976, 19.896], [-0.09, -0.101, 16.655], [-2.665, 2.474, 16.657], [-5.225, 5.043, 16.664], [-3.117, 7.149, 16.663], [2.028, 2.012, 16.645], [-0.551, 4.592, 16.644], [-0.323, 2.242, 16.58], [-2.887, 4.808, 16.541], [-5.459, 7.382, 16.541], [-4.493, 8.345, 14.748], [0.642, 3.21, 14.748], [-1.926, 5.777, 14.748], [0.0, 7.703, 14.748], [-2.568, 10.271, 14.748], [2.568, 5.135, 14.748], [2.889, 2.889, 14.566], [0.321, 5.456, 14.566], [-2.247, 8.024, 14.566], [-1.284, 8.987, 12.753], [3.852, 3.852, 12.753], [1.284, 6.419, 12.753], [-0.642, 4.493, 12.753], [-3.21, 7.061, 12.753], [1.926, 1.926, 12.753], [-5.456, 7.382, 12.797], [-0.321, 2.247, 12.797], [-2.889, 4.814, 12.797], [-1.926, 5.777, 10.882], [-4.493, 8.345, 10.882], [0.642, 3.21, 10.882], [2.568, 5.135, 10.882], [0.0, 7.703, 10.882], [-2.568, 10.271, 10.882], [-2.247, 8.024, 10.84], [2.889, 2.889, 10.84], [0.321, 5.456, 10.84], [1.284, 6.419, 8.911], [-1.284, 8.987, 8.911], [3.852, 3.852, 8.911], [1.926, 1.926, 8.911], [-0.642, 4.493, 8.911], [-3.21, 7.061, 8.911], [-2.889, 4.814, 9.054], [-5.456, 7.382, 9.054], [-0.321, 2.247, 9.054], [0.642, 3.21, 7.0], [-1.926, 5.777, 7.0], [-4.493, 8.345, 7.0], [-2.568, 10.271, 7.0], [2.568, 5.135, 7.0], [0.0, 7.703, 7.0], [0.321, 5.456, 7.114], [-2.247, 8.024, 7.114], [2.889, 2.889, 7.114]]}, "structure_after_dft": {"cell_A": [[3.851, 3.851, 0.0], [-7.703, 7.703, 0.0], [0.0, 0.0, 32.363]], "symbols": ["Bi", "Cl", "Bi", "O", "O", "Cl", "Bi", "Cl", "Bi", "O", "O", "Cl", "Bi", "Cl", "Bi", "O", "O", "Cl", "Bi", "Cl", "Bi", "O", "O", "Cl", "Si", "Si", "Si", "Si", "Si", "Si", "Ni", "Ni", "Ni", "Si", "Si", "Si", "Si", "Si", "Si", "Ni", "Ni", "Ni", "Si", "Si", "Si", "Si", "Si", "Si", "Ni", "Ni", "Ni", "Si", "Si", "Si", "Si", "Si", "Si", "Ni", "Ni", "Ni", "Si", "Si", "Si", "Si", "Si", "Si", "Ni", "Ni", "Ni", "Si", "Si", "Si", "Si", "Si", "Si", "Ni", "Ni", "Ni"], "positions_A": [[-7.786, 13.976, 23.869], [-5.856, 15.899, 25.256], [-5.865, 15.907, 21.342], [-7.785, 15.905, 22.611], [-5.86, 13.974, 22.596], [-7.805, 13.995, 19.978], [-7.787, 17.83, 23.877], [-5.862, 19.756, 25.26], [-5.861, 19.755, 21.345], [-7.79, 19.754, 22.61], [-5.862, 17.828, 22.611], [-7.79, 17.823, 19.979], [-3.937, 10.127, 23.868], [-2.015, 12.057, 25.256], [-2.007, 12.049, 21.34], [-3.939, 12.054, 22.595], [-2.009, 10.129, 22.61], [-3.919, 10.108, 19.974], [-3.935, 13.978, 23.867], [-2.01, 15.902, 25.253], [-2.009, 15.904, 21.336], [-3.934, 15.901, 22.597], [-2.013, 13.979, 22.596], [-3.947, 13.97, 19.903], [-0.094, -0.097, 16.646], [-2.664, 2.473, 16.646], [-5.23, 5.041, 16.656], [-3.116, 7.155, 16.649], [2.027, 2.018, 16.647], [-0.549, 4.594, 16.647], [-0.32, 2.247, 16.606], [-2.886, 4.812, 16.588], [-5.459, 7.384, 16.588], [-4.493, 8.345, 14.764], [0.642, 3.21, 14.764], [-1.926, 5.777, 14.764], [0.0, 7.703, 14.764], [-2.568, 10.271, 14.764], [2.568, 5.135, 14.764], [2.889, 2.889, 14.594], [0.321, 5.456, 14.594], [-2.247, 8.024, 14.594], [-1.284, 8.987, 12.774], [3.852, 3.852, 12.774], [1.284, 6.419, 12.774], [-0.642, 4.493, 12.774], [-3.21, 7.061, 12.774], [1.926, 1.926, 12.774], [-5.456, 7.382, 12.841], [-0.321, 2.247, 12.841], [-2.889, 4.814, 12.841], [-1.926, 5.777, 10.921], [-4.493, 8.345, 10.921], [0.642, 3.21, 10.921], [2.568, 5.135, 10.921], [0.0, 7.703, 10.921], [-2.568, 10.271, 10.921], [-2.247, 8.024, 10.866], [2.889, 2.889, 10.866], [0.321, 5.456, 10.866], [1.284, 6.419, 8.946], [-1.284, 8.987, 8.946], [3.852, 3.852, 8.946], [1.926, 1.926, 8.946], [-0.642, 4.493, 8.946], [-3.21, 7.061, 8.946], [-2.889, 4.814, 9.095], [-5.456, 7.382, 9.095], [-0.321, 2.247, 9.095], [0.642, 3.21, 7.082], [-1.926, 5.777, 7.082], [-4.493, 8.345, 7.082], [-2.568, 10.271, 7.082], [2.568, 5.135, 7.082], [0.0, 7.703, 7.082], [0.321, 5.456, 7.147], [-2.247, 8.024, 7.147], [2.889, 2.889, 7.147]]}}], "notes_on_the_results": {"notes": ["in the slab's own method the sheet's conduction edge lies at +0.03 eV from the Fermi level, so with 0.1 eV of smearing electrons enter that band and hold the Fermi level there; the electron barrier uses HSE06's edge with its spin–orbit shift, which lies at −0.21 eV from that one", "a negative electron barrier means that there is none, and its size is overstated, by up to 0.21 eV, since in the slab's own method, which has no spin–orbit coupling, that band begins to fill so much later"]}, "run_times": ["starting structure from the learned potential PET-MAD, 2 runs (69 to 78 atoms): 36 to 39 s each on 16 vCPUs (AMD EPYC).", "r²SCAN+rVV10 relaxation in our DFT code, 2 runs (69 to 78 atoms): 429 to 999 s each on 16 vCPUs (AMD EPYC, Intel Xeon).", "r²SCAN+rVV10 single point in our DFT code, 2 runs (69 to 78 atoms): 97 to 159 s each on 60 vCPUs (AMD EPYC).", "r²SCAN+rVV10 single points on the whole and its two parts in our DFT code, 2 runs (69 to 78 atoms): 174 to 197 s each on 16 vCPUs (AMD EPYC).", "HSE06 run on the free sheet of BiOCl for its spin–orbit shifts, without the coupling, started from r²SCAN, in our DFT code (6 atoms): 737 s on 16 vCPUs (Intel Xeon).", "HSE06 run on the free sheet of BiOCl for its spin–orbit shifts, with the coupling, started from r²SCAN, in our DFT code (6 atoms): 1,462 s on 16 vCPUs (Intel Xeon)."]}